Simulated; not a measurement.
{"formula": "KLi2AsO4", "space_group": "I-42m", "property": "spin–orbit splittings at the band edges", "method": {"name": "r²SCAN with spin–orbit coupling", "program": "dft", "known_error": "In our tests on 11 semiconductors with no atom heavier than tellurium, r²SCAN's split-off energies were typically 5% under the measured ones (in Carrier and Wei, arXiv:cond-mat/0403409), while its gaps are usually too narrow, and its spin splittings have had only one test against measurement (Sakano et al., arXiv:1205.3005)."}, "notes": ["The bands, and so the gap, were made self-consistent with spin–orbit coupling, with no atom moved.", "Coordinates of k are in the reciprocal axes of the conventional cell.", "The remaining notes are on the crystal's structure and ground state.", "The gap in r²SCAN is typically 20 to 30% too narrow, by our tests."], "structure": {"cell": {"a": 5.298, "c": 7.053}, "sites": [["K", "2a", 0, 0, 0], ["Li", "4d", 0, 0.5, 0.25], ["As", "2b", 0, 0, 0.5], ["O", "8i", 0.1832, 0.1832, 0.3584]], "relaxed_in": "r²SCAN", "starting_structure": "a calculated one from the Alexandria database"}, "values": {"r²SCAN_gap_without_the_coupling_eV": 5.01, "r²SCAN_gap_with_the_coupling_eV": 5.01, "valence_top_at": "zone-boundary point k = (0.5, 0.5, 0)", "conduction_bottom_at": "Γ", "valence_spin_splitting_meV": 0, "valence_spin_splitting_coefficient_α_eV_Å": "under 0.05", "conduction_spin_splitting_meV": 0, "conduction_spin_splitting_coefficient_α_eV_Å": "under 0.05"}, "ground_state": {"method": "r²SCAN", "program": "dft", "energy_above_hull_meV_per_atom": 40, "magnetic_order": "none"}, "notes_on_the_results": {"notes": ["Without the coupling, neither edge is a threefold level that lies clear of the other bands, so no split-off energy is given.", "Spins at the valence edge: the band's two branches lie within 1 meV of each other. Near the zone-boundary point k = (0.5, 0.5, 0) they have no splitting that is linear in k, or one with a coefficient under 0.05 eV Å.", "Spins at the conduction edge: the band's two branches lie within 1 meV of each other. Near Γ they have no splitting that is linear in k, or one with a coefficient under 0.05 eV Å."]}, "run_times": {"this_property": ["r²SCAN+SOC single point with band energies (8 atoms, 5×5×5 k-mesh, with a search for the band edges over many further k-points): 18 s on 16 vCPUs (Intel Xeon)."]}}